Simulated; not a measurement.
{"formula": "KRh(SeO4)2", "space_group": "R-3", "property": "band gap", "method": {"name": "HSE06, without phonons or spin–orbit coupling, but for the values that name the coupling", "program": "dft", "known_error": "In our tests on 13 compounds of Ru, Rh or Os without moments, to which it gave under 2.3 eV, HSE06's gap was always wider than the measured one, by 0.35 eV on average."}, "notes": ["If this gap lies between the filled and the empty d levels of Rh, excitations within that shell can absorb light far below it.", "HSE06's band edges were sought on its k-mesh, at points where the ground state's bands lie at or near their edges, and where its own levels pointed to a narrower gap. So a place that symmetry doesn't fix is usually taken from those bands, and is only rough.", "Coordinates of k are in the reciprocal axes of the conventional cell."], "values": {"band_gap_eV": 3.88, "gap_type": "indirect, but nearly direct", "valence_top_at": "zone-boundary point k = (0.5, 0, 0.5)", "conduction_bottom_at": "near k = (0.34, −0.19, 1.47)", "least_direct_gap_eV": 3.9, "least_direct_gap_at": "near k = (0.23, 0.14, 1.33)", "band_gap_with_spin_orbit_eV": 3.88}, "structure": {"cell": {"a": 4.885, "c": 24.962}, "sites": [["K", "3a", 0, 0, 0], ["Rh", "3b", 0, 0, 0.5], ["Se", "6c", 0, 0, 0.2361], ["O", "6c", 0, 0, 0.301], ["O", "18f", -0.0025, 0.3432, 0.1177]], "relaxed_in": "r²SCAN", "starting_structure": "a calculated one from the Alexandria database"}, "ground_state": {"method": "r²SCAN", "program": "dft", "energy_above_hull_meV_per_atom": 10, "band_gap_eV": 2.24, "magnetic_order": "none"}, "notes_on_the_results": {"notes": ["Spin–orbit coupling doesn't change the gap in r²SCAN on this structure, and so is taken not to change HSE06's."]}, "run_times": {"this_property": ["HSE06 single point with band energies (12 atoms, 64 k-points, bands at 4 k-points): 33 s on 16 vCPUs (Intel Xeon).", "r²SCAN+SOC single point with band energies (12 atoms, 64 k-points, with a search for the band edges over many further k-points): 19 s on 16 vCPUs (Intel Xeon).", "Together these used 14 vCPU-minutes.", "Of these, the runs added for a study of the band edges with spin–orbit coupling (methods run: r²SCAN+SOC) used 5.1 vCPU-minutes.", "A calculation may also rest on runs that weren't added for it."]}}